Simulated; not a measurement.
{"formula": "Sb5Se", "space_group": "Imm2", "property": "plasma frequency and Fermi velocity", "method": {"name": "r²SCAN+rVV10", "program": "The DFT code and BoltzTraP2 26.3.1", "known_error": "In our tests on 28 metals, its plasma frequencies missed the measured ones by 13% in the median and were mostly too high, most of all in the magnets Fe and FeSn, at 1.7 and 2.6 times the measured."}, "notes": ["BoltzTraP2 interpolated the bands from 2342 irreducible k-points. The sums over the Fermi surface are at 300 K, without spin–orbit coupling. The plasma frequency is Drude's, unscreened. All electrons are taken to have one mean free path λ, which isn't calculated. Correlations that make electrons heavier are left out."], "structure": {"cell": {"a": 4.281, "b": 13.289, "c": 6.116}, "sites": [["Sb", "2a", 0, 0, 0], ["Sb", "4d", 0, 0.3287, 0.018], ["Sb", "4d", 0, 0.3294, 0.5431], ["Se", "2a", 0, 0, 0.5748]], "relaxed_in": "r²SCAN+rVV10", "starting_structure": "a calculated one from the Alexandria database"}, "values": {"plasma_frequency_eV": 5.75, "rms_fermi_velocity_1e5_m_per_s": 9.26, "resistivity_times_mean_free_path_1e-16_ohm_m2": 14.6, "lowest_plasma_frequency_eV": 2.58, "highest_plasma_frequency_eV": 6.97, "resistivity_times_mean_free_path_along_best_axis_1e-16_ohm_m2": 10.1, "resistivity_times_mean_free_path_along_worst_axis_1e-16_ohm_m2": 67.3}, "ground_state": {"method": "r²SCAN+rVV10", "program": "dft", "energy_above_hull_meV_per_atom": 96, "magnetic_order": "none"}, "notes_on_the_results": {"notes": ["The plasma frequency is 6.97 eV along b, 6.62 along a and 2.58 along c, with a root mean square of 5.75. On their own k-mesh, these sums have 0.43 states per eV and atom at the Fermi level.", "The resistivity times λ is 10.1 × 10⁻¹⁶ Ω m² along b, 10.9 along a and 67.3 along c, with a harmonic mean of 14.6.", "The remaining notes are on the crystal's structure and ground state.", "The crystal's relaxation began in space group Cm with 6 atoms in the primitive cell, and ended within 0.03 Å of the higher symmetry of space group Imm2."]}, "run_times": {"this_property": ["r²SCAN+rVV10 single point with band energies, 7 runs (6 atoms, 243 k-points): from 12 s (bands at 137 k-points) to 81 s (bands at 2,342 k-points) on 16 vCPUs (AMD EPYC), summing to 3.4 min.", "BoltzTraP2, band interpolation and Boltzmann transport, 4 runs (6 atoms): from 9 s (4 bands, 137 irreducible k-points) to 31 s (5 bands, 2,342 irreducible k-points) on 4 vCPUs (AMD EPYC), summing to 59 s.", "Together these used 59 vCPU-minutes."]}}